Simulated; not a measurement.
{"formula": "Ca2La2Ir", "space_group": "P4/mmm", "property": "plasma frequency and Fermi velocity", "method": {"name": "r²SCAN", "program": "The DFT code and BoltzTraP2 26.3.1", "known_error": "In our tests on 28 metals, its plasma frequencies missed the measured ones by 13% in the median and were mostly too high, most of all in the magnets Fe and FeSn, at 1.7 and 2.6 times the measured."}, "notes": ["BoltzTraP2 interpolated the bands from 280 irreducible k-points. The sums over the Fermi surface are at 300 K, without spin–orbit coupling. The plasma frequency is Drude's, unscreened. All electrons are taken to have one mean free path λ, which isn't calculated. Correlations that make electrons heavier are left out."], "structure": {"cell": {"a": 5.61, "c": 5.886}, "sites": [["Ca", "1a", 0, 0, 0], ["Ca", "1c", 0.5, 0.5, 0], ["La", "2e", 0, 0.5, 0.5], ["Ir", "1b", 0, 0, 0.5]], "relaxed_in": "r²SCAN", "starting_structure": "a calculated one from the Alexandria database"}, "values": {"plasma_frequency_eV": 2.73, "rms_fermi_velocity_1e5_m_per_s": 3.74, "resistivity_times_mean_free_path_1e-16_ohm_m2": 26.9, "lowest_plasma_frequency_eV": 2.49, "highest_plasma_frequency_eV": 2.85, "resistivity_times_mean_free_path_along_best_axis_1e-16_ohm_m2": 25.4, "resistivity_times_mean_free_path_along_worst_axis_1e-16_ohm_m2": 30.5}, "ground_state": {"method": "r²SCAN", "program": "dft", "energy_above_hull_meV_per_atom": 33, "magnetic_order": "none"}, "notes_on_the_results": {"notes": ["The plasma frequency is 2.85 eV in the ab plane and 2.49 along c, with a root mean square of 2.73. On their own k-mesh, these sums have 0.76 states per eV and atom at the Fermi level.", "The resistivity times λ is 25.4 × 10⁻¹⁶ Ω m² in the ab plane and 30.5 along c, with a harmonic mean of 26.9."]}, "run_times": {"this_property": ["r²SCAN single point with band energies, 2 runs (5 atoms, 250 k-points): 13 s (bands at 50 k-points) and 17 s (bands at 120 k-points) on 4 vCPUs (AMD EPYC).", "r²SCAN single point with band energies, 3 runs (5 atoms, 250 k-points): from 9 s to 12 s (both of those: bands at 320 k-points) on 16 vCPUs (AMD EPYC), summing to 31 s.", "BoltzTraP2, band interpolation and Boltzmann transport, 3 runs (5 atoms, 5 bands): from 2 s (50 irreducible k-points) to 3 s (280 irreducible k-points) on 4 vCPUs (AMD EPYC), summing to 8 s.", "Together these used 11 vCPU-minutes."]}}